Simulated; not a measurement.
{"formula": "SrSc4", "space_group": "I4/mmm", "property": "electric field gradients and quadrupole couplings", "method": {"name": "r²SCAN", "program": "dft", "known_error": "In our tests on 74 crystals, none a known magnet or with a U, 83 quadrupole couplings lay typically 10% from the measured ones, but small ones can be far off, and in four salts with nearly degenerate d orbitals Fe's Mössbauer splittings were mostly 1.6 to 3 times too large."}, "notes": ["The gradients are for atoms at rest. Vzz is the tensor's principal value of largest size. A coupling is the size of eQVzz/h, for the isotope's tabulated quadrupole moment Q (Stone, IAEA, INDC(NDS)-0833, 2021). A site's number counts its element's sites in the structure's order.", "The gradients are those of the magnetic state, whose order, uneven filling of the orbitals or slight distortion can give a site a gradient or an asymmetry that the structure's symmetry forbids. Where it makes a site's atoms differ, the largest is given. An NQR line leaves out the hyperfine field of that order, which would split it.", "The remaining notes are on the crystal's structure and ground state.", "r²SCAN can give a metal moments that are too large, or that the real one lacks, and can choose the wrong order."], "caution": "Some of these results are doubtful; see the notes after them.", "structure": {"cell": {"a": 3.534, "c": 23.735}, "sites": [["Sc", "4e", 0, 0, 0.2081], ["Sc", "4e", 0, 0, 0.3747], ["Sr", "2a", 0, 0, 0]], "relaxed_in": "r²SCAN", "starting_structure": "a guess, made by putting other elements into a known structure and scaling its cell"}, "values": {"sites": {"Sc1": {"Vzz_1e21_V_per_m2": 1.2, "asymmetry": 0.0, "Vzz_axis": "along c", "isotope": "45Sc", "quadrupole_coupling_size_MHz": 6.4, "highest_NQR_line_MHz": 1.37}, "Sc2": {"Vzz_1e21_V_per_m2": 0.17, "asymmetry": 0.0, "Vzz_axis": "along c", "isotope": "45Sc", "quadrupole_coupling_size_MHz": 0.899, "highest_NQR_line_MHz": 0.193}, "Sr": {"Vzz_1e21_V_per_m2": -6.89, "asymmetry": 0.0, "isotope": "87Sr", "quadrupole_coupling_size_MHz": 50.8, "highest_NQR_line_MHz": 8.47}}}, "ground_state": {"method": "r²SCAN", "program": "dft", "energy_above_hull_meV_per_atom": 170, "magnetic_order": "antiferromagnetic"}, "notes_on_the_results": {"notes": ["At Sr, a coarser mesh of k-points may change the gradient by up to a quarter, or by 0.04 × 10²¹ V/m² where it is small.", "The remaining notes are on the crystal's structure and ground state.", "The crystal's relaxation moved far from the starting structure."]}, "run_times": {"this_property": ["r²SCAN single point with electric field gradients, 2 runs (10 atoms, spin-polarised): 53 s (676 k-points) and 1.9 min (1,352 k-points) on 16 vCPUs (AMD EPYC)."]}}